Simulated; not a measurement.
{"formula": "C14H22Cu3O16S2", "space_group": "P-1", "property": "surface energy and band edges", "of": {"face": "(1 0 0)", "terminations": ["half a plane of H, with Cu at 0.19 Å, O at 0.27 Å, half a plane of H at 0.44 Å, H at 0.67 Å, H at 0.78 Å, CH at 0.98 Å, C3O2 at 1.32 Å, H5O3 at 1.67 Å, CH at 1.96 Å, COS at 2.13 Å, CuO at 2.51 Å, C at 2.78 Å, C at 2.87 Å, CuO at 3.14 Å, COS at 3.52 Å, CH at 3.70 Å, H5O3 at 3.98 Å, C3O2 at 4.33 Å, CH at 4.67 Å, H at 4.88 Å, H at 4.99 Å, 2 H at 5.25 Å, O at 5.38 Å, Cu at 5.47 Å, O at 5.56 Å, 2 H at 5.69 Å and H at 5.95 Å beneath it as cut", "half a plane of H, with O at 0.28 Å, half a plane of H at 0.44 Å, H at 0.67 Å, H at 0.78 Å, CH at 0.98 Å, C3O2 at 1.32 Å, H5O3 at 1.67 Å, CH at 1.96 Å, COS at 2.13 Å, CuO at 2.51 Å, C at 2.78 Å, C at 2.87 Å, CuO at 3.14 Å, COS at 3.52 Å, CH at 3.70 Å, H5O3 at 3.98 Å, C3O2 at 4.33 Å, CH at 4.67 Å, H at 4.88 Å, H at 4.99 Å, 2 H at 5.25 Å, O at 5.38 Å, Cu at 5.47 Å, O at 5.56 Å, 2 H at 5.69 Å and H at 5.95 Å beneath it as cut"]}, "method": {"name": "r²SCAN+rVV10 on a slab", "program": "dft"}, "notes": ["The cut isn't flat, but goes round some atoms.", "The slab's two sides differ, so its energy and stress are their means, and any pair of numbers is in the order of the terminations.", "The slab is bare and stoichiometric. A learned potential (PET-OMat) chose its cut.", "The remaining notes are on the crystal's structure and ground state.", "r²SCAN binds monovalent Cu in oxides too weakly against divalent Cu and the metal, by about 0.1 eV for each Cu atom in our test against measurement. So it makes Cu₂O unstable against CuO and Cu, though the real one is stable.", "Without a U, the gap in r²SCAN+rVV10 of a compound with moments on an open d shell can be several times too narrow.", "r²SCAN+rVV10 can choose the wrong magnetic order, or give one to a crystal that really has none."], "caution": "Some of these results are doubtful; see the notes after them.", "structure": {"cell": {"a": 5.564, "b": 8.831, "c": 11.971, "alpha": 86.23, "beta": 75.62, "gamma": 78.02}, "sites": [["Cu", "1a", 0, 0, 0], ["Cu", "2i", 0.4456, 0.0932, 0.1069], ["H", "2i", 0.0353, 0.9978, 0.3677], ["H", "2i", 0.0476, 0.3172, 0.1681], ["H", "2i", 0.0915, 0.2335, 0.5021], ["H", "2i", 0.1119, 0.2777, 0.7026], ["H", "2i", 0.1497, 0.8131, 0.6287], ["H", "2i", 0.2473, 0.6902, 0.9556], ["H", "2i", 0.299, 0.9664, 0.5647], ["H", "2i", 0.2839, 0.7037, 0.0804], ["H", "2i", 0.2895, 0.182, 0.9271], ["H", "2i", 0.2918, 0.384, 0.1617], ["H", "2i", 0.3292, 0.3623, 0.3396], ["C", "2i", 0.1512, 0.9358, 0.6356], ["C", "2i", 0.206, 0.954, 0.7503], ["C", "2i", 0.2079, 0.3107, 0.5171], ["C", "2i", 0.2205, 0.3339, 0.6302], ["C", "2i", 0.3406, 0.3846, 0.4255], ["C", "2i", 0.3686, 0.4313, 0.6495], ["C", "2i", 0.4917, 0.4876, 0.4426], ["O", "2i", 0.0168, 0.9786, 0.8359], ["O", "2i", 0.2128, 0.3582, 0.8655], ["O", "2i", 0.2266, 0.2886, 0.1712], ["O", "2i", 0.2618, 0.6236, 0.8174], ["O", "2i", 0.2697, 0.7616, 0.0092], ["O", "2i", 0.3104, 0.084, 0.9712], ["O", "2i", 0.3657, 0.5768, 0.1954], ["O", "2i", 0.4349, 0.9389, 0.7537], ["S", "2i", 0.3704, 0.4579, 0.7948]], "relaxed_in": "r²SCAN+rVV10", "starting_structure": "a measured one from the Crystallography Open Database", "slab": {"atoms": 228, "thickness_A": 21.1, "surface_cell": {"a": 8.83, "b": 11.97, "gamma": 86.2}}}, "values": {"mean_surface_energy_J_per_m2": null, "ionisation_energy_eV": null, "electron_affinity_eV": null}, "ground_state": {"method": "r²SCAN+rVV10", "program": "dft", "energy_above_hull_meV_per_atom": 164, "magnetic_order": "antiferromagnetic"}, "notes_on_the_results": {"notes": ["As cut, the slab has an electric field inside, from a polar cut or from charge that passes between its sides, and it wasn't relaxed. Another termination of this face needn't have one. Such a field tilts a slab's levels, and makes its energy depend on its thickness. So its figures are unreliable, and none is given as a value.", "The cut breaks 2.8 Cu–O (1.96 to 2.33 Å) bonds per nm², besides 1.9 Cu–O (2.69 Å) contacts and 1.9 H···O (1.66 Å) hydrogen bonds, for the two new faces together."], "on_the_method": {"known_error": "None applies, since it gives no value."}}, "run_times": {"this_property": ["The learned potential PET-OMat, first guess at the structure, which DFT may not use (114 atoms): 39 s on 4 vCPUs (AMD EPYC).", "The learned potential PET-OMat, screening and relaxations of candidate slabs, 2 runs: 11 s (at most 96 atoms) and 8.2 min (at most 200 atoms, 2 faces) on 16 vCPUs (AMD EPYC).", "r²SCAN+rVV10 single point, 3 runs (spin-polarised): from 31 s (114 atoms, 18 k-points) to 5.3 min (114 atoms, 245 k-points) on 16 vCPUs (AMD EPYC), summing to 8.6 min.", "r²SCAN+rVV10 single point (228 atoms, 35 k-points, spin-polarised, cell with vacuum): 10 min on 32 vCPUs (AMD EPYC).", "r²SCAN+rVV10 single point with band energies (114 atoms, 8 k-points, bands at 1 k-point, spin-polarised): 29 s on 16 vCPUs (AMD EPYC).", "HSE06 single point with band energies (114 atoms, 6 k-points, bands at 2 k-points, spin-polarised): 83 s on 32 vCPUs (AMD EPYC).", "Together these used 11 vCPU-hours."]}}